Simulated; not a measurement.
{"step": "Al(dmap)Cl2* → Al(dmap)Cl* + Cl*", "abbreviations": {"dmap": "1-dimethylamino-2-propoxide, C5H12NO"}, "face": "θ-CuAl₂(001)", "about": "Part of a network of reactions for the thermal atomic layer deposition of CuAl2 on itself. The slab was cut from the crystal at rev-vdW-DF2's lattice (a = 6.044, c = 4.870 Å), and is 7.1 Å thick, with its lowest 55% of atoms held and Al outermost. In rev-vdW-DF2 it had the lowest surface energy of 29 endings of 9 low-index faces that aren't polar, each in its smallest cell, at chemical potentials midway between those of the film's equilibria with its two neighbouring solids. In rev-vdW-DF2's tests of this slab with Cl, CO and an adatom, a finer k-mesh than the energies' moved an energy of adsorption by up to 0.07 eV (5.8%), a wider cell (where the site was the same) by 0.02 eV (1.8%), and more held layers by 0.10 eV (8.0%), where the percentages are of those energies' mean size. The film is taken to be this form of the crystal, though it may grow in another, or be amorphous.", "method": "Plane-wave PAW DFT in our DFT code. rev-vdW-DF2 made the structures and vibrations, from starts that learned potentials proposed, and r²SCAN+rVV10, optB88-vdW and RPBE are single points on those structures. optB88-vdW is close kin to rev-vdW-DF2, so their agreement shows little, and RPBE has no dispersion, so it binds large fragments too weakly. A star marks what is adsorbed. Each fragment is alone in its cell on a clean face, where a film that grows is crowded and rough. Energies are electronic, with no zero-point energy unless they say so. The slab is Al80Cu30, with its lowest 60 atoms held, in a cell of 1.83 nm² by 25 Å, with a dipole correction. Its k-mesh is 2×2 shifted for structures and 3×3 for energies, which are extrapolated from a Gaussian smearing of 0.2 eV. Each energy had a search for lower electronic states. rev-vdW-DF2's also tested for a magnet, and the other methods have spin only where it found one. Wavenumbers are with the slab held still, so by the reduced mass the stretch of a bond to one of its atoms is too low, by up to about half where that atom is much the lighter. Reactants and products are each at their lowest found, and apart, from runs that aren't among those timed here. Free molecules and solids were relaxed in rev-vdW-DF2 too, in cells and meshes of their own, and each method has one cutoff for them and the slab. Atoms count as bonded within 1.22 times the sum of their covalent radii plus 0.1 Å, and hollows of different stacking aren't told apart.", "search": "The learned potential PET-MAD began 18 scans and 40 guesses with the bonds half made, and refined the lowest, which it also tried at 24 other places. Another learned potential climbed from 32 copies of the lowest tops. DFT tried 4 of the lowest paths, and a lower one may exist. Moves between sites and conformers are taken to be faster than the step. One calculator jumped between all these structures, which is the likely cause of any warning on its trajectory's energy.", "known_errors": ["Against 15 barriers of small molecules on Ru, Rh, Ir and NiAl, derived from measurements (three are those of functionals that match molecular beams, one of them RPBE), the mean absolute error was 0.41 eV (46% of the mean size) in rev-vdW-DF2, 0.50 (55%) in r²SCAN+rVV10, 0.35 (39%) in optB88-vdW and 0.16 (18%) in RPBE. On average rev-vdW-DF2 put the 7 from the gas 0.56 eV (77%) too low, the 5 splittings on the surface 0.29 eV (31%) too low and the 3 recombinations 0.28 eV (22%) too high. In rev-vdW-DF2, 29 differences between them of over 0.2 eV (0.87 on average) were 58% off, and 86% had the right sign. So rev-vdW-DF2 missed our pass mark (0.2 eV and 25%, with differences under 50% off and 85% right in sign). RPBE met it. Trends between faces are barely tested. No measured case had a halogen, a precursor or a large ligand, or was on Mo or a silicide.", "In all 26 whole reactions that were checked against tabulated enthalpies (of metal halides, carbonyls and RuO₄), all four methods put the way from the gaseous precursor to the film too far uphill, by a mean 1.6 to 1.9 eV a molecule (47% to 57% of the mean size). Their spread doesn't show this error, and how it's shared among the steps is unknown.", "A random 162 steps were searched again on PET-MAD alone, about three times as hard and from another seed. In rev-vdW-DF2 its top was over 0.1 eV lower (about 14% of a typical barrier) in 24, and that much higher in 11. Only 10 of the lower ones were converged saddles that lead to the products, and those were at most 0.5 eV lower.", "As a test of the program alone, VASP made r²SCAN+rVV10 single points on the same structures for 1099 steps of smaller fragments without spin. Its barriers differed from our DFT code's by a mean 0.004 eV (0.6% of their mean size), and by at most 0.03."], "outcome": "The top is a saddle that was converged on DFT's forces, with a negative curvature along its mode. DFT relaxations from its two sides gave the structures before and after it. Those could stop at 0.05 eV/Å, so either may be a shelf and no true minimum.", "top_above_the_reactants_eV": {"rev-vdW-DF2": 0.35, "r²SCAN+rVV10": 0.31, "optB88-vdW": 0.36, "RPBE": 0.24, "range": "0.12 eV, 38% of their mean size (0.05 eV without RPBE)"}, "top_above_the_free_molecule_eV": {"rev-vdW-DF2": -1.5, "r²SCAN+rVV10": -1.58, "optB88-vdW": -1.61, "RPBE": -0.23, "range": "1.38 eV, 112% of their mean size (0.11 eV without RPBE)", "signs": "agree"}, "reaction_energy_eV": {"rev-vdW-DF2": 0.09, "r²SCAN+rVV10": 0.15, "optB88-vdW": 0.06, "RPBE": -0.16, "range": "0.31 eV, 270% of their mean size (0.09 eV without RPBE)", "signs": "differ, but only by RPBE's"}, "rates": {"about": "By transition-state theory, at kT/h over the highest in free energy of the top and the two sides, with no tunnelling, diffusion or count of equivalent paths. Where two fragments meet, a constant is per site, and is to be multiplied by both coverages. The adsorbate's atoms vibrate harmonically on a rigid slab, with imaginary modes and those under 50 cm⁻¹ raised to that, which understates the entropy of what is loosely bound.", "°C": [200, 300, 400], "forward": {"rev-vdW-DF2_zero_point_change_to_the_top_eV": -0.01, "rev-vdW-DF2_prefactor_over_the_top_at_300_°C_per_s": "3.7e+12", "log10_rate_constant_per_s": {"rev-vdW-DF2": [8.9, 9.6, 10.0], "r²SCAN+rVV10": [9.4, 9.9, 10.3], "optB88-vdW": [8.8, 9.5, 9.9], "RPBE": [10.1, 10.6, 10.9], "range": [1.3, 1.1, 1.0], "range_without_RPBE": [0.6, 0.4, 0.4]}}, "backward": {"rev-vdW-DF2_zero_point_change_to_the_top_eV": 0.0, "rev-vdW-DF2_prefactor_over_the_top_at_300_°C_per_s": "9.8e+11", "log10_rate_constant_per_s": {"rev-vdW-DF2": [9.2, 9.7, 10.0], "r²SCAN+rVV10": [10.2, 10.6, 10.8], "optB88-vdW": [8.8, 9.3, 9.7], "RPBE": [7.7, 8.4, 9.0], "range": [2.5, 2.2, 1.8], "range_without_RPBE": [1.4, 1.3, 1.1]}}, "from_the_gas": {"about": "Of an ideal gas that is trapped at every collision, and then either leaves or takes this step, on 15 sites a nm².", "collisions_per_site_and_s_at_10_Pa": [5700.0, 5200.0, 4800.0], "log10_chance_per_collision": {"rev-vdW-DF2": [0.0, 0.0, 0.0], "r²SCAN+rVV10": [0.0, 0.0, 0.0], "optB88-vdW": [0.0, 0.0, 0.0], "RPBE": [-3.6, -3.9, -4.1], "range": [3.6, 3.9, 4.1], "range_without_RPBE": [0.0, 0.0, 0.0]}}}, "in_rev-vdW-DF2": {"apart": {"Al(dmap)Cl2*": "Al to 2 Al; O to 1 Al; Cl to 1 Al", "Al(dmap)Cl*": "Al to 3 Al; O to 1 Al", "Cl*": "Cl to 1 Al"}, "along_the_path": {"before": {"eV_against_the_top_on_the_structures_mesh": -0.35, "parting_Al1–Cl21_Å": 2.56, "bonded": "Al to 2 Al; O to 1 Al; Cl to 1 Al"}, "top": {"eV_against_the_top_on_the_structures_mesh": 0.0, "parting_Al1–Cl21_Å": 4.19, "bonded": "Al to 3 Al; O to 1 Al; Cl to 1 Al"}, "after": {"eV_against_the_top_on_the_structures_mesh": -0.11, "parting_Al1–Cl21_Å": 4.91, "bonded": "Al to 3 Al; O to 1 Al; Cl to 2 Al"}}, "at_the_top": {"bonds_to_the_slab_Å": {"Al1–Al(s)": [2.55, 2.97, 3.14], "O8–Al(s)": [1.91], "Cl21–Al(s)": [2.24]}, "own_bonds_Å": {"C2–C6": 1.52, "Al1–O8": 1.85, "C6–O8": 1.45, "C6–C9": 1.53, "Al1–N12": 2.08, "C9–N12": 1.49, "N12–C13": 1.48, "N12–C17": 1.48, "Al1–Cl22": 2.17}, "bader_charge_e": -1.39, "bader_charges_e": {"Al1": 1.25, "C2": 0.02, "C6": 0.46, "O8": -1.43, "C9": 0.28, "N12": -1.12, "C13": 0.29, "C17": 0.27, "Cl21": -0.84, "Cl22": -0.82}, "work_function_eV": {"clean": 4.06, "with_it": 3.33}, "largest_move_of_a_slab_atom_Å": 0.42, "wavenumbers_cm-1": "45i 36 46 58 67 79 87 97 140 158 167 203 220 237 246 252 261 290 311 355 398 421 457 481 492 525 630 819 826 906 916 985 1006 1035 1071 1083 1111 1166 1173 1229 1261 1296 1326 1353 1358 1392 1413 1425 1428 1434 1441 1443 1453 1456 2893 2918 2922 2933 2936 2996 2999 3002 3011 3015 3028 3054", "structure_Å": "Al1 0.00 0.00 2.32; C2 -2.84 2.43 3.58; H3 -3.48 2.46 4.47; H4 -3.38 2.90 2.75; H5 -1.92 3.00 3.78; C6 -2.49 0.99 3.23; H7 -3.41 0.45 2.93; O8 -1.58 0.94 2.10; C9 -1.80 0.29 4.40; H10 -1.10 0.98 4.89; H11 -2.55 -0.04 5.15; N12 -1.00 -0.87 3.92; C13 -0.11 -1.39 4.99; H14 -0.71 -1.78 5.83; H15 0.50 -2.20 4.58; H16 0.54 -0.58 5.33; C17 -1.89 -1.97 3.46; H18 -1.28 -2.80 3.10; H19 -2.52 -1.62 2.62; H20 -2.54 -2.30 4.29; Cl21 4.04 -1.09 2.11; Cl22 1.36 1.26 3.45; Al(s) 0.19 -1.42 0.21; Al(s) -2.11 1.11 0.27; Al(s) 1.05 1.37 -0.09; Al(s) 3.31 -0.72 0.02"}}, "notes": ["Whatever has over nine atoms other than H is in a wider cell than the rest. Each energy is taken against its own cell's clean slab.", "No barrier was sought between the gas and its adsorbed state."], "run_times": ["a search for a fragment's poses with the learned potential PET-MAD (132 atoms): 1,002 s on 16 vCPUs (AMD EPYC).", "a search for a step's saddles with the learned potential PET-MAD (132 atoms): 1,719 s on 16 vCPUs (AMD EPYC).", "rev-vdW-DF2 search for a saddle and its ends in our DFT code, with the learned potential PET-MAD choosing the steps, 2 runs (132 atoms): 432 to 827 s each on 16 vCPUs (AMD EPYC).", "rev-vdW-DF2 relaxation of a slab in our DFT code (110 atoms): 31 s on 16 vCPUs (AMD EPYC).", "rev-vdW-DF2 single point on a slab in our DFT code, with a search for lower electronic states, 3 runs (110 to 132 atoms): 31 to 292 s each on 16 vCPUs (AMD EPYC).", "r²SCAN+rVV10 single point on a slab in our DFT code, with a search for lower electronic states, 2 runs (110 to 132 atoms): 165 to 190 s each on 16 vCPUs (AMD EPYC).", "optB88-vdW single point on a slab in our DFT code, with a search for lower electronic states, 2 runs (110 to 132 atoms): 66 to 89 s each on 16 vCPUs (AMD EPYC).", "RPBE single point on a slab in our DFT code, with a search for lower electronic states, 2 runs (110 to 132 atoms): 41 to 60 s each on 16 vCPUs (AMD EPYC).", "searches for saddles and their ends with a learned potential, and not DFT (132 atoms): 24 s on one shared H100.", "rev-vdW-DF2 force constants of an adsorbate by finite differences in our DFT code, 4 runs (132 atoms): 750 to 957 s each on 16 vCPUs (AMD EPYC)."]}